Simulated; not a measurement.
{"guest": "Mo", "face": "θ-CuAl₂(001)", "about": "Mo in place of Cu, from the face inwards. That bears on whether it gathers at the face of a growing film of CuAl2, or is buried in it. The face was cut from the crystal with a = 6.04, c = 4.87 Å, with Al outermost.", "method": "Plane-wave PAW DFT in VASP 6.6.1, with its usual datasets at 450 eV. rev-vdW-DF2 made the structures, from the proposals of the learned potential PET-MAD. RPBE, BEEF-vdW and r²SCAN+rVV10 are single points on those, with all lengths scaled to each one's own lattice. The face is an ideal one, in a small cell with no other defect, and energies are electronic unless they say otherwise. The slab is Al48Cu20, 11.9 Å thick with its lowest 24 atoms held, in a cell of 0.73 nm² by 25.7 Å. Its k-mesh is 3×3 for structures and 4×4 shifted for energies, which are extrapolated from a Gaussian smearing of 0.2 eV, and have a dipole correction. The slab's runs have no spin, and each state was tested for a magnet from one start in rev-vdW-DF2. Against rev-vdW-DF2's, lengths are +1.1% in RPBE, +0.4% in BEEF-vdW, -1.1% in r²SCAN+rVV10. The guest is counted from solid Mo, and the atom that it replaces from solid Cu, which needn't be in equilibrium with this compound.", "search": "One Cu atom was replaced in each of 2 of its planes. At each site, PET-MAD relaxed 32 starts up to 1.5 Å off the site, and DFT the lowest one or two that stayed within 2.4 Å of it and left the other atoms on theirs. Any structure in which whole planes of the film had slid was set aside, even if lower, since these values are for the unfaulted film. The guest may be lower between the atoms, on top of the face, or where a neighbour has filled the site, none of which is sought here, and nor is any barrier.", "known_errors": ["Our check against measurements, mostly quoted ones, had only lone atoms in pure metals, with no halogen and only two on a lattice site. It added the interstitials' zero-point energies. For the deepest H's energy against the enthalpy of solution in the bulk, in 14 cases (H), rev-vdW-DF2 was off by a mean 0.11 eV (24% of their mean size), and by 21% in the changes between them, which met our mark. The first figure is 42% in RPBE, 52% in BEEF-vdW and 23% in r²SCAN+rVV10. For the face's state against the deepest, beside the enthalpy of segregation, in 15 cases (C, S, Si and H), rev-vdW-DF2 was off by a mean 0.29 eV (23% of their mean size), and by 56% in the changes between them, which missed our mark. The first figure is 25% in RPBE, 25% in BEEF-vdW and 30% in r²SCAN+rVV10. Those on a lattice site were off by 0.70 eV (50%) and 0.75 eV (79%), against measurements that we had marked beforehand as weak.", "In random samples, the differences between a case's states and tops moved by a mean 0.01 eV (1% of their mean size) and at most 0.10 eV, in 174 cases, with two more k-points each way in rev-vdW-DF2. Lone atoms' formation energies then moved by a mean 0.01 eV (1% of their mean size) and at most 0.14 eV, in 171 cases. The Bader charges' grid wasn't tested.", "Our DFT code, a second code with its own datasets, differed on the energies between states and tops by a mean 0.02 eV (1% of their mean size) and at most 0.14 eV, in 122 cases, and in r²SCAN+rVV10 by a mean 0.02 eV (1% of their mean size) and at most 0.15 eV, in 122 cases. It didn't repeat the formation energies.", "On lattice sites, a larger slab moved those differences in rev-vdW-DF2 by a mean 0.11 eV (13% of their mean size) and at most 0.53 eV, in 18 cases, and the formation energies by a mean 0.09 eV (5% of their mean size) and at most 0.59 eV, in 20 cases.", "Between the atoms, a larger slab moved those differences in rev-vdW-DF2 by a mean 0.08 eV (4% of their mean size) and at most 0.37 eV, in 9 cases, and the formation energies by a mean 0.05 eV (4% of their mean size) and at most 0.20 eV, in 9 cases.", "With three times the starts, on the same potential, 1 of 119 states and 1 of 15 tops were new or over 0.05 eV lower."], "sites": [{"site_under_the_outermost_atoms_Å": 1.0, "the_guest_lies": "in the site", "formation_energy_eV": {"rev-vdW-DF2": 0.72, "RPBE": 0.67, "BEEF-vdW": 0.67, "r²SCAN+rVV10": 0.85, "range": "0.18 eV, 25% of their mean size", "signs": "agree"}, "energy_over_that_at_3.5_Å_eV": {"rev-vdW-DF2": -0.71, "RPBE": -0.58, "BEEF-vdW": -0.54, "r²SCAN+rVV10": -0.77, "range": "0.23 eV, 35% of their mean size", "signs": "agree"}, "in_rev-vdW-DF2": {"move_off_the_site_Å": 0.14, "height_over_the_clean_face's_outermost_atoms_Å": -0.83, "nearest_neighbours_Å": {"Al": [2.56, 2.56, 2.56, 2.56, 2.66, 2.66, 2.67, 2.67], "Cu": [2.65]}, "bader_charge_e": -2.41, "largest_move_of_a_film_atom_Å": 0.52, "it_and_its_neighbours_Å": "Mo 0.00 0.00 -0.83; Al -1.07 2.11 0.15; Al -2.11 -1.07 0.15; Al 2.11 1.07 0.15; Al 1.07 -2.11 0.15; Cu 0.00 0.00 -3.48; Al 2.14 -0.76 -2.23; Al -0.76 -2.14 -2.23; Al 0.76 2.14 -2.23; Al -2.14 0.76 -2.23"}}, {"site_under_the_outermost_atoms_Å": 3.5, "the_guest_lies": "in the site", "formation_energy_eV": {"rev-vdW-DF2": 1.43, "RPBE": 1.25, "BEEF-vdW": 1.21, "r²SCAN+rVV10": 1.62, "range": "0.41 eV, 30% of their mean size", "signs": "agree"}, "in_rev-vdW-DF2": {"move_off_the_site_Å": 0.3, "height_over_the_clean_face's_outermost_atoms_Å": -3.17, "nearest_neighbours_Å": {"Al": [2.53, 2.56, 2.58, 2.62, 2.67, 2.68, 2.69, 2.71], "Cu": [2.7, 2.86]}, "bader_charge_e": -2.27, "largest_move_of_a_film_atom_Å": 1.05, "it_and_its_neighbours_Å": "Mo 0.00 0.00 -3.17; Al -2.25 -0.89 -2.44; Al 1.17 -2.17 -2.48; Al 2.28 0.94 -2.42; Al -0.47 2.35 -2.13; Al -2.05 0.83 -4.66; Al -0.75 -2.09 -4.67; Al 0.81 2.11 -4.63; Cu 0.05 0.02 -5.87; Al 2.15 -0.73 -4.66; Cu 0.73 0.66 -0.49"}}], "run_times": ["rev-vdW-DF2 single points on a crystal at several volumes in VASP, 3 runs (1 to 6 atoms): 353 to 532 s each on 16 vCPUs (AMD EPYC).", "RPBE single points on a crystal at several volumes in VASP, 3 runs (1 to 6 atoms): 24 to 125 s each on 16 vCPUs (AMD EPYC).", "BEEF-vdW single points on a crystal at several volumes in VASP, 3 runs (1 to 6 atoms): 333 to 625 s each on 16 vCPUs (AMD EPYC).", "r²SCAN+rVV10 single points on a crystal at several volumes in VASP, 3 runs (1 to 6 atoms): 81 to 693 s each on 16 vCPUs (AMD EPYC).", "a search with the learned potential PET-MAD, 3 runs (68 atoms): 52 to 159 s each on 16 vCPUs (AMD EPYC).", "rev-vdW-DF2 relaxation of a slab in VASP, with the learned potential PET-MAD choosing the steps, 6 runs (68 atoms): 443 to 1,819 s each on 16 vCPUs (AMD EPYC, Intel Xeon).", "rev-vdW-DF2 single point on a slab in VASP, with Bader's charges by critic2, 4 runs (68 atoms): 368 to 578 s each on 16 vCPUs (AMD EPYC, Intel Xeon).", "RPBE, BEEF-vdW and r²SCAN+rVV10 single points on a slab in VASP, 3 runs (68 atoms): 1,853 to 2,417 s each on 16 vCPUs (AMD EPYC, Intel Xeon).", "rev-vdW-DF2 test for spin in VASP, 3 runs (68 atoms): 1,323 to 2,402 s each on 16 vCPUs (AMD EPYC)."]}